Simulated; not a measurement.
{"formula": "Tl2AgScCl6", "space_group": "R-3", "property": "relaxed structure and formation energy", "method": {"name": "r²SCAN+rVV10", "program": "our DFT code"}, "notes": ["A learned potential took the relaxation's first steps, and DFT finished it. No distortion of lower symmetry was looked for, except any that an order of spins or orbitals brings, so the crystal may be unstable against one.", "The values with spin–orbit coupling rest on a further run, with no atom moved. All the others leave it out. In our tests on six compounds, our DFT code and VASP differed by 0.01 eV per atom on average in the coupling's effect on the formation energy.", "The hull is built from a list of measured and predicted phases of these elements, in the same method. Most of those were relaxed by a learned potential and then loosely by DFT, which in a few left the potential's cell as it was.", "In our tests the cohesive energies of 22 transition metals missed by 0.4 eV per atom on average, and a compound carries its elements' errors in proportion.", "Without spin–orbit coupling, which lowers free atoms of Tl, Pb, Bi and Po, the cohesive energy is too high.", "Through its 9 Cl, Tl shares faces with 1 Ag and 1 Sc, edges with 6 Tl, 3 Ag and 3 Sc, and corners with 6 Tl. Through its 6 Cl, Ag shares faces with 2 Tl, edges with 6 Tl, and corners with 6 Sc. Through its 6 Cl, Sc shares faces with 2 Tl, edges with 6 Tl, and corners with 6 Ag.", "r²SCAN+rVV10 puts Cu's and Ag's filled d levels too high, so such a compound's gap is typically 1 to 2 eV too narrow, and can close.", "With spin–orbit coupling a gap in r²SCAN+rVV10 is usually too narrow, so it needn't be nearer the real one than the gap without."], "values": {"formation_energy_eV_per_atom": -1.653, "energy_above_hull_meV_per_atom": 5, "cohesive_energy_eV_per_atom": 3.65, "band_gap_eV": 3.4, "gap_is_direct": false, "least_direct_gap_eV": 3.43, "density_g_per_cm3": 4.92, "volume_Å3_per_atom": 26.15, "magnetic_order": "none", "formation_energy_with_spin_orbit_eV_per_atom": -1.613, "band_gap_with_spin_orbit_eV": 3.28, "least_direct_gap_with_spin_orbit_eV": 3.31, "dimensions_of_bonding": 3, "is_polar": false, "nearest_neighbours_Å": {"Sc–Cl": 2.48, "Ag–Cl": 2.69, "Tl–Cl": 3.18}, "neighbours": {"Tl": "9 Cl (3 at 3.18, 3 at 3.51 and 3 at 3.61 Å) [3 more Cl at 4.13 Å]", "Ag": "6 Cl at 2.69 Å [AgCl₆ octahedron, angles 85 to 95°]", "Sc": "6 Cl at 2.48 Å [ScCl₆ octahedron]", "Cl": "1 Sc at 2.48 Å, 1 Ag at 2.69 Å (Sc–Cl–Ag 159°) and 3 Tl (1 at 3.18, 1 at 3.51 and 1 at 3.61 Å)"}, "lowest_mixture_of_other_formulas": [{"formula": "Tl3ScCl6", "space_group": "P4_2/m", "share_of_atoms": 0.667, "formation_energy_eV_per_atom": -1.779, "structure_is_by_analogy": true}, {"formula": "AgCl", "space_group": "Fm-3m", "share_of_atoms": 0.2, "formation_energy_eV_per_atom": -0.673, "structure_is_from": "the Materials Project"}, {"formula": "ScCl3", "space_group": "R-3", "share_of_atoms": 0.133, "formation_energy_eV_per_atom": -2.51, "structure_is_from": "the Materials Project"}], "energy_above_that_mixture_meV_per_atom": 3}, "structure": {"cell": {"a": 7.311, "c": 16.948}, "sites": [["Tl", "6c", 0, 0, 0.2483], ["Ag", "3a", 0, 0, 0], ["Sc", "3b", 0, 0, 0.5], ["Cl", "18f", 0.0204, 0.4452, 0.25]], "relaxed_in": "r²SCAN+rVV10", "before_relaxation": {"source": "a calculated one from the Open Quantum Materials Database", "space_group": "R-3", "cell": {"a": 7.392, "c": 17.337}, "sites": [["Tl", "6c", 0, 0, 0.249], ["Ag", "3a", 0, 0, 0], ["Sc", "3b", 0, 0, 0.5], ["Cl", "18f", 0.0214, 0.4432, 0.2486]]}}, "notes_on_the_results": {"notes": ["The formation energy is relative to hcp Tl, fcc Ag, hcp Sc (ferromagnetic in r²SCAN+rVV10, unlike the real metal; the moments lower that metal by about 40 meV per Sc atom) and Cl₂ molecules.", "The crystal lies 5 meV per atom above another structure of this formula, one from Alexandria in space group P2_1/c. That structure has a formation energy of −1.658 eV per atom and 26.1 Å³ per atom, and is listed with 20 atoms in its primitive cell. On its own mesh of k-points, that structure's gap is 3.4 eV in r²SCAN+rVV10.", "No moments survive from a start with parallel spins.", "The band gap is indirect, from the zone-boundary point k = (0.5, 0, 0.5) to the zone-boundary point k = (0, 0, 1.5). The least direct gap lies at the zone-boundary point k = (0, 0, 1.5). Here k is in the reciprocal axes of the conventional cell."], "on_the_method": {"known_error": "On compounds with a large volume per atom in our tests, it missed measured formation enthalpies by 0.06 eV per atom and volumes by 1.7% on average. Its competing phases and elements may have used any of our builds. Put on one zero, their energies agreed within 0.13 meV per atom in nine of ten, but about one magnetic run in fifty ended in another state."}}, "run_times": {"relaxation_and_ground_state": ["The learned potential PET-MAD, first guess at the structure, which DFT may not use (10 atoms): 11 s on 4 vCPUs (AMD EPYC).", "Our DFT code, r²SCAN+rVV10 single point, 2 runs (10 atoms): 6 s (3×3×3 k-mesh) and 15 s (50 k-points, spin-polarised) on 4 vCPUs (Intel Xeon).", "Our DFT code, r²SCAN+rVV10 relaxation, 2 runs (10 atoms): 9 s (162 k-points, 2 steps) and 15 s (50 k-points, 7 steps) on 16 vCPUs (Intel Xeon).", "Our DFT code, r²SCAN+rVV10 single point with band energies, 2 runs (10 atoms, 50 k-points): 10 s (bands at 10 k-points) and 15 s (bands at 41 k-points) on 4 vCPUs (Intel Xeon).", "Our DFT code, r²SCAN+rVV10+SOC single point with band energies, 2 runs (10 atoms, 3×3×3 k-mesh): 5 s (with a search for the band edges over many further k-points) and 8 s (bands at 8 k-points) on 16 vCPUs.", "Together these used 14 vCPU-minutes."]}}